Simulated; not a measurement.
{"series": "Wet etching of Si(OH)₃–OGe(OH)₃, with 3 further water molecules", "what_changes": "the etchant", "about": "These values are gathered from the members' own records, and the series may have further members that aren't given here. A pair of members is compared in the methods that have both. The methods disagree on it if two put it in opposite orders, each by more than any stated margin, and it's otherwise too close to tell if one is within that margin. Signs are counted likewise. A percentage is null where the mean size is within the margin. Agreement between methods doesn't show that they're right.", "quantities": [{"quantity": "the free-energy barrier at 25 °C, in kJ/mol, as the largest rise from the separate reactants, their complex or an intermediate", "methods_and_checks": ["Each cluster is a free molecule, whose name gives the bond that breaks after a dash, or as atoms 1 and 2 of its SMILES, and one step's rate isn't a film's etch rate. The functionals' values are def2-TZVPD single points by PySCF 2.15.1, in SMD water unless another continuum is named, on B3LYP-D4's structures, which a learned potential proposed, and with B3LYP-D4's vibrations. Any CCSD(T) is Psi4 1.11's DLPNO, with MP2's correction to the basis limit and ωB97M-V's solvation. The separate reactants are the cluster alone, and the etchant with its waters, each at 1 mol/L but for water, which is pure. Every method's barrier is along the path whose top is the lowest found by ωB97M-V, though it may start from a minimum beside that path, and every method's highest free energy is on that same path, which needn't be the lowest by the other methods. These calculations missed their check against measurements. ωB97M-V's barriers are 13 kJ/mol (17%) off on average for molecules in water, and order 49 of 53 clearly different pairs rightly, but its differences are about as far off as the measured ones are large. Against films' etch rates it's 27 kJ/mol (30%) off for Si, Ge and their compounds, and 44 (54%) too low for metals' oxides. It orders only 24 of 35 clear pairs of films rightly, and wrongly makes nitride faster than silica in dilute HF, and Ge slower than Si in H₂O₂.", {"for": ["OH⁻", "H₃O⁺ (hydrolysis)", "water, helped by H₃PO₄", "water, helped by NH₃", "OH⁻ with N(CH₃)₄⁺"], "about": "Water's own path also runs in such a bath, so a barrier above water's doesn't mean that this etchant slows the step."}, {"for": ["H₃O⁺ (hydrolysis)"], "about": "H₃O⁺ has to stay beside the bond, and one of its own few waters attacks, so its barrier is probably higher than in a bath. "}, {"for": ["two HF", "HF with H₃O⁺", "F⁻ with NH₄⁺", "HF₂⁻ with NH₄⁺", "HF with HCl", "HF with H₃PO₄", "H₃PO₄ with H₃O⁺", "OH⁻ with N(CH₃)₄⁺"], "about": "The etchant's parts start together, and the cost of bringing them together from a dilute bath is left out."}], "members": [{"member": "water", "note": "Associative.", "ωB97M-V": 79.6, "PBE0-D3(BJ)": 75.1, "r²SCAN-D4": 65.8, "LC-ωPBE-D3(BJ)": 76.7, "ωB97M-V in C-PCM": 85.9}, {"member": "OH⁻", "note": "Associative.", "ωB97M-V": 48.3, "PBE0-D3(BJ)": 52.9, "r²SCAN-D4": 49.0, "LC-ωPBE-D3(BJ)": 47.2, "ωB97M-V in C-PCM": 50.8}, {"member": "H₃O⁺ (hydrolysis)", "note": "Associative.", "PBE0-D3(BJ)": 85.5, "r²SCAN-D4": 79.5, "LC-ωPBE-D3(BJ)": 88.0, "ωB97M-V in C-PCM": 92.3}, {"member": "HF", "note": "Associative.", "ωB97M-V": 47.8, "PBE0-D3(BJ)": 48.8, "r²SCAN-D4": 41.4, "LC-ωPBE-D3(BJ)": 51.2, "ωB97M-V in C-PCM": 52.5}, {"member": "HF₂⁻", "note": "Associative.", "ωB97M-V": 52.3, "PBE0-D3(BJ)": 49.8, "r²SCAN-D4": 44.5, "LC-ωPBE-D3(BJ)": 60.5, "ωB97M-V in C-PCM": 46.6}, {"member": "two HF", "note": "Associative. Its zero leaves out the coming together of HF and HF from a dilute bath, whose free energy is +4 kJ/mol by ωB97M-V at 1 mol/L, from three waters round each. Its record lists a doubt.", "ωB97M-V": 51.0, "PBE0-D3(BJ)": 51.9, "r²SCAN-D4": 43.7, "LC-ωPBE-D3(BJ)": 56.5, "ωB97M-V in C-PCM": 57.8}, {"member": "H₂F₃⁻", "note": "Associative.", "ωB97M-V": 38.8, "PBE0-D3(BJ)": 48.1, "r²SCAN-D4": 41.6, "LC-ωPBE-D3(BJ)": 46.1, "ωB97M-V in C-PCM": 43.4}, {"member": "HF with H₃O⁺", "note": "Associative. Its zero leaves out the coming together of HF and H₃O⁺ from a dilute bath, whose free energy is +21 kJ/mol by ωB97M-V at 1 mol/L, from three waters round each.", "ωB97M-V": 56.8, "PBE0-D3(BJ)": 55.7, "r²SCAN-D4": 50.1, "LC-ωPBE-D3(BJ)": 60.9, "ωB97M-V in C-PCM": 67.1}, {"member": "F⁻ with NH₄⁺", "note": "Associative. Its zero leaves out the coming together of F⁻ and NH₄⁺ from a dilute bath, whose free energy is −6 kJ/mol by ωB97M-V at 1 mol/L, from three waters round each.", "ωB97M-V": 53.6, "PBE0-D3(BJ)": 50.3, "r²SCAN-D4": 43.1, "LC-ωPBE-D3(BJ)": 61.5, "ωB97M-V in C-PCM": 51.4}, {"member": "HF₂⁻ with NH₄⁺", "note": "Associative. Its zero leaves out the coming together of HF₂⁻ and NH₄⁺ from a dilute bath, whose free energy is +11 kJ/mol by ωB97M-V at 1 mol/L, from three waters round each.", "ωB97M-V": 43.1, "PBE0-D3(BJ)": 48.1, "r²SCAN-D4": 46.4, "LC-ωPBE-D3(BJ)": 47.4, "ωB97M-V in C-PCM": 42.4}, {"member": "HF with HCl", "note": "Associative. Its zero leaves out the coming together of Cl⁻, H₃O⁺ and HF from a dilute bath, whose free energy is +45 kJ/mol by ωB97M-V at 1 mol/L, from three waters round each.", "ωB97M-V": 52.2, "PBE0-D3(BJ)": 55.2, "r²SCAN-D4": 48.5, "LC-ωPBE-D3(BJ)": 59.6, "ωB97M-V in C-PCM": 60.5}, {"member": "HF with H₃PO₄", "note": "Associative. Its zero leaves out the coming together of HF and H₃PO₄ from a dilute bath, whose free energy is +3 kJ/mol by ωB97M-V at 1 mol/L, from three waters round each.", "ωB97M-V": 59.5, "PBE0-D3(BJ)": 53.1, "r²SCAN-D4": 41.8, "LC-ωPBE-D3(BJ)": 59.4, "ωB97M-V in C-PCM": 75.0}, {"member": "H₃PO₄", "note": "Associative.", "ωB97M-V": 61.6, "LC-ωPBE-D3(BJ)": 63.8, "ωB97M-V in C-PCM": 67.7}, {"member": "H₂PO₄⁻", "note": "Associative.", "ωB97M-V": 60.7, "PBE0-D3(BJ)": 66.2, "r²SCAN-D4": 57.0, "LC-ωPBE-D3(BJ)": 60.1, "ωB97M-V in C-PCM": 64.3}, {"member": "H₃PO₄ with H₃O⁺", "note": "Associative. Its zero leaves out the coming together of H₃PO₄ and H₃O⁺ from a dilute bath, whose free energy is +10 kJ/mol by ωB97M-V at 1 mol/L, from three waters round each.", "ωB97M-V": 67.0, "PBE0-D3(BJ)": 60.8, "r²SCAN-D4": 59.7, "LC-ωPBE-D3(BJ)": 65.4, "ωB97M-V in C-PCM": 80.9}, {"member": "water, helped by H₃PO₄", "note": "Associative.", "ωB97M-V": 74.9, "PBE0-D3(BJ)": 75.5, "r²SCAN-D4": 67.0, "LC-ωPBE-D3(BJ)": 76.3, "ωB97M-V in C-PCM": 85.0}, {"member": "water, helped by NH₃", "note": "Associative.", "PBE0-D3(BJ)": 62.9, "r²SCAN-D4": 57.7, "LC-ωPBE-D3(BJ)": 58.2, "ωB97M-V in C-PCM": 61.0}, {"member": "OH⁻ with N(CH₃)₄⁺", "note": "Associative. Its zero leaves out the coming together of C₄H₁₂N⁺ and OH⁻ from a dilute bath, whose free energy is +6 kJ/mol by ωB97M-V at 1 mol/L, from three waters round each.", "ωB97M-V": 43.9, "PBE0-D3(BJ)": 48.9, "r²SCAN-D4": 45.4, "LC-ωPBE-D3(BJ)": 42.3, "ωB97M-V in C-PCM": 44.2}, {"member": "HO₂⁻, keeping its O–O bond", "note": "Associative.", "ωB97M-V": 54.8, "PBE0-D3(BJ)": 58.9, "r²SCAN-D4": 54.9, "LC-ωPBE-D3(BJ)": 58.0, "ωB97M-V in C-PCM": 54.0}]}, {"quantity": "the path's highest free energy above the separate reactants at 25 °C, in kJ/mol", "methods_and_checks": ["Each cluster is a free molecule, whose name gives the bond that breaks after a dash, or as atoms 1 and 2 of its SMILES, and one step's rate isn't a film's etch rate. The functionals' values are def2-TZVPD single points by PySCF 2.15.1, in SMD water unless another continuum is named, on B3LYP-D4's structures, which a learned potential proposed, and with B3LYP-D4's vibrations. Any CCSD(T) is Psi4 1.11's DLPNO, with MP2's correction to the basis limit and ωB97M-V's solvation. The separate reactants are the cluster alone, and the etchant with its waters, each at 1 mol/L but for water, which is pure. Every method's barrier is along the path whose top is the lowest found by ωB97M-V, though it may start from a minimum beside that path, and every method's highest free energy is on that same path, which needn't be the lowest by the other methods. These calculations missed their check against measurements. ωB97M-V's barriers are 13 kJ/mol (17%) off on average for molecules in water, and order 49 of 53 clearly different pairs rightly, but its differences are about as far off as the measured ones are large. Against films' etch rates it's 27 kJ/mol (30%) off for Si, Ge and their compounds, and 44 (54%) too low for metals' oxides. It orders only 24 of 35 clear pairs of films rightly, and wrongly makes nitride faster than silica in dilute HF, and Ge slower than Si in H₂O₂.", {"for": ["OH⁻", "H₃O⁺ (hydrolysis)", "water, helped by H₃PO₄", "water, helped by NH₃", "OH⁻ with N(CH₃)₄⁺"], "about": "Water's own path also runs in such a bath, so a barrier above water's doesn't mean that this etchant slows the step."}, {"for": ["H₃O⁺ (hydrolysis)"], "about": "H₃O⁺ has to stay beside the bond, and one of its own few waters attacks, so its barrier is probably higher than in a bath. "}, {"for": ["two HF", "HF with H₃O⁺", "F⁻ with NH₄⁺", "HF₂⁻ with NH₄⁺", "HF with HCl", "HF with H₃PO₄", "H₃PO₄ with H₃O⁺", "OH⁻ with N(CH₃)₄⁺"], "about": "The etchant's parts start together, and the cost of bringing them together from a dilute bath is left out."}], "members": [{"member": "water", "ωB97M-V": 79.6, "PBE0-D3(BJ)": 71.3, "r²SCAN-D4": 60.7, "LC-ωPBE-D3(BJ)": 76.7, "ωB97M-V in C-PCM": 85.9}, {"member": "OH⁻", "ωB97M-V": 22.7, "PBE0-D3(BJ)": 22.5, "r²SCAN-D4": 12.2, "LC-ωPBE-D3(BJ)": 27.9, "ωB97M-V in C-PCM": 18.0}, {"member": "H₃O⁺ (hydrolysis)", "PBE0-D3(BJ)": 85.5, "r²SCAN-D4": 79.5, "LC-ωPBE-D3(BJ)": 88.0, "ωB97M-V in C-PCM": 92.3}, {"member": "HF", "ωB97M-V": 47.8, "PBE0-D3(BJ)": 48.8, "r²SCAN-D4": 41.4, "LC-ωPBE-D3(BJ)": 51.2, "ωB97M-V in C-PCM": 52.5}, {"member": "HF₂⁻", "ωB97M-V": 52.3, "PBE0-D3(BJ)": 49.8, "r²SCAN-D4": 37.5, "LC-ωPBE-D3(BJ)": 60.5, "ωB97M-V in C-PCM": 46.6}, {"member": "two HF", "ωB97M-V": 51.0, "PBE0-D3(BJ)": 51.9, "r²SCAN-D4": 43.7, "LC-ωPBE-D3(BJ)": 56.5, "ωB97M-V in C-PCM": 57.8}, {"member": "H₂F₃⁻", "ωB97M-V": 37.6, "PBE0-D3(BJ)": 39.9, "r²SCAN-D4": 25.5, "LC-ωPBE-D3(BJ)": 46.1, "ωB97M-V in C-PCM": 43.4}, {"member": "HF with H₃O⁺", "ωB97M-V": 56.8, "PBE0-D3(BJ)": 55.7, "r²SCAN-D4": 50.1, "LC-ωPBE-D3(BJ)": 60.9, "ωB97M-V in C-PCM": 67.1}, {"member": "F⁻ with NH₄⁺", "ωB97M-V": 53.6, "PBE0-D3(BJ)": 50.3, "r²SCAN-D4": 43.1, "LC-ωPBE-D3(BJ)": 61.5, "ωB97M-V in C-PCM": 51.4}, {"member": "HF₂⁻ with NH₄⁺", "ωB97M-V": 42.4, "PBE0-D3(BJ)": 42.6, "r²SCAN-D4": 36.5, "LC-ωPBE-D3(BJ)": 47.4, "ωB97M-V in C-PCM": 42.4}, {"member": "HF with HCl", "ωB97M-V": 52.2, "PBE0-D3(BJ)": 55.2, "r²SCAN-D4": 48.5, "LC-ωPBE-D3(BJ)": 59.6, "ωB97M-V in C-PCM": 60.5}, {"member": "HF with H₃PO₄", "ωB97M-V": 59.5, "PBE0-D3(BJ)": 53.1, "r²SCAN-D4": 41.8, "LC-ωPBE-D3(BJ)": 59.4, "ωB97M-V in C-PCM": 75.0}, {"member": "H₃PO₄", "ωB97M-V": 61.6, "r²SCAN-D4": 52.6, "LC-ωPBE-D3(BJ)": 63.8, "ωB97M-V in C-PCM": 67.7}, {"member": "H₂PO₄⁻", "ωB97M-V": 52.2, "PBE0-D3(BJ)": 49.4, "r²SCAN-D4": 38.1, "LC-ωPBE-D3(BJ)": 50.0, "ωB97M-V in C-PCM": 46.5}, {"member": "H₃PO₄ with H₃O⁺", "ωB97M-V": 67.0, "PBE0-D3(BJ)": 60.8, "r²SCAN-D4": 59.7, "LC-ωPBE-D3(BJ)": 65.4, "ωB97M-V in C-PCM": 80.9}, {"member": "water, helped by H₃PO₄", "ωB97M-V": 74.9, "PBE0-D3(BJ)": 75.5, "r²SCAN-D4": 67.0, "LC-ωPBE-D3(BJ)": 76.3, "ωB97M-V in C-PCM": 85.0}, {"member": "water, helped by NH₃", "ωB97M-V": 53.5, "PBE0-D3(BJ)": 52.3, "r²SCAN-D4": 43.1, "LC-ωPBE-D3(BJ)": 55.6, "ωB97M-V in C-PCM": 61.0}, {"member": "OH⁻ with N(CH₃)₄⁺", "ωB97M-V": 16.1, "PBE0-D3(BJ)": 17.1, "r²SCAN-D4": 8.1, "LC-ωPBE-D3(BJ)": 20.6, "ωB97M-V in C-PCM": 5.2}, {"member": "HO₂⁻, keeping its O–O bond", "ωB97M-V": 49.7, "PBE0-D3(BJ)": 46.7, "r²SCAN-D4": 37.2, "LC-ωPBE-D3(BJ)": 58.0, "ωB97M-V in C-PCM": 40.4}]}, {"quantity": "the free energy of the whole reaction with the neutral reagent, between separate molecules with no explicit water at 25 °C, in kJ/mol", "methods_and_checks": ["Each cluster is a free molecule, whose name gives the bond that breaks after a dash, or as atoms 1 and 2 of its SMILES, and one step's rate isn't a film's etch rate. The functionals' values are def2-TZVPD single points by PySCF 2.15.1, in SMD water unless another continuum is named, on B3LYP-D4's structures, which a learned potential proposed, and with B3LYP-D4's vibrations. Any CCSD(T) is Psi4 1.11's DLPNO, with MP2's correction to the basis limit and ωB97M-V's solvation. The separate reactants are the cluster alone, and the etchant with its waters, each at 1 mol/L but for water, which is pure.", "Against eight measured equilibria, ωB97M-V's net reactions are 28 kJ/mol (109%) too favourable for the four in which HF replaces a borate's OH, and 6 (47%) off on average for the rest.", {"for": ["HF"], "about": "Against the NBS tables (Wagman et al., J. Phys. Chem. Ref. Data 11, Suppl. 2, 1982), ωB97M-V in SMD hydrates a lone HF 14 kJ/mol (43%) too weakly, and a water 4 kJ/mol (16%) too strongly, which by itself makes the side with HF too high."}], "members": [{"member": "water", "ωB97M-V": -4.6, "PBE0-D3(BJ)": -4.3, "r²SCAN-D4": -5.4, "LC-ωPBE-D3(BJ)": -3.3, "CCSD(T)": -4.2, "ωB97M-V in C-PCM": 0.0}, {"member": "HF", "ωB97M-V": -38.8, "PBE0-D3(BJ)": -37.1, "r²SCAN-D4": -41.7, "LC-ωPBE-D3(BJ)": -36.3, "CCSD(T)": -39.4, "ωB97M-V in C-PCM": -31.8}, {"member": "H₃PO₄", "ωB97M-V": 2.8, "PBE0-D3(BJ)": 2.7, "r²SCAN-D4": 3.0, "LC-ωPBE-D3(BJ)": 2.3, "CCSD(T)": 1.5, "ωB97M-V in C-PCM": 5.5}], "agreement": {"margin": 4.0, "all methods": {"on_each_member's_sign": {"agree": 1, "disagree": 0, "too_close_to_tell": 2}, "on_each_pair's_order": {"agree": 3, "disagree": 0}}, "PBE0-D3(BJ) against ωB97M-V": {"on_each_member's_sign": {"agree": 2, "disagree": 0, "too_close_to_tell": 1}, "on_each_pair's_order": {"agree": 3, "disagree": 0}, "mean_difference": 0.633, "mean_absolute_difference_as_percent_of_the_mean_size": 4.5, "mean_absolute_difference_in_changes_between_members_as_percent_of_their_mean_size": 4.3}, "r²SCAN-D4 against ωB97M-V": {"on_each_member's_sign": {"agree": 2, "disagree": 0, "too_close_to_tell": 1}, "on_each_pair's_order": {"agree": 3, "disagree": 0}, "mean_difference": -1.17, "mean_absolute_difference_as_percent_of_the_mean_size": 8.4, "mean_absolute_difference_in_changes_between_members_as_percent_of_their_mean_size": 7.5}, "LC-ωPBE-D3(BJ) against ωB97M-V": {"on_each_member's_sign": {"agree": 1, "disagree": 0, "too_close_to_tell": 2}, "on_each_pair's_order": {"agree": 3, "disagree": 0}, "mean_difference": 1.1, "mean_absolute_difference_as_percent_of_the_mean_size": 9.3, "mean_absolute_difference_in_changes_between_members_as_percent_of_their_mean_size": 7.2}, "CCSD(T) against ωB97M-V": {"on_each_member's_sign": {"agree": 2, "disagree": 0, "too_close_to_tell": 1}, "on_each_pair's_order": {"agree": 3, "disagree": 0}, "mean_difference": -0.5, "mean_absolute_difference_as_percent_of_the_mean_size": 5.0, "mean_absolute_difference_in_changes_between_members_as_percent_of_their_mean_size": 4.1}, "ωB97M-V in C-PCM against ωB97M-V": {"on_each_member's_sign": {"agree": 1, "disagree": 0, "too_close_to_tell": 2}, "on_each_pair's_order": {"agree": 3, "disagree": 0}, "mean_difference": 4.77, "mean_absolute_difference_as_percent_of_the_mean_size": 31.0, "mean_absolute_difference_in_changes_between_members_as_percent_of_their_mean_size": 10.3}}}]}